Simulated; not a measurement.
{"formula": "Er3NiGaS7", "space_group": "P6_3", "property": "relaxed structure and formation energy", "method": {"name": "r²SCAN", "program": "our DFT code", "known_error": "On compounds of trivalent lanthanides with 4f in the core in our tests, it missed measured volumes by 1.5% and five formation enthalpies by 0.1 eV per atom on average. Its competing phases and elements may have used any of our builds. Put on one zero, their energies agreed within 0.13 meV per atom in nine of ten, but about one magnetic run in fifty ended in another state."}, "notes": ["A learned potential took the relaxation's first steps, and DFT finished it. No distortion of lower symmetry was looked for, except any that an order of spins or orbitals brings, so the crystal may be unstable against one.", "The hull is built from a list of measured and predicted phases of these elements, in the same method. Most of those were relaxed by a learned potential and then loosely by DFT, which in a few left the potential's cell as it was.", "A label such as S1 counts that element's sites, in the structure's order.", "Our list of phases has no other structure of this formula, so none was compared.", "Er is calculated as trivalent, with its 4f electrons held in the core, so their moment and levels are left out. Its PAW file is pslibrary's, regenerated with an added f projector that was set by agreement with VASP.", "Holding 4f in the core leaves false steps in formation energy from one lanthanide to the next. The energy above the hull mostly cancels these steps. A frozen 4f shell overstates the lanthanides' contraction. In our r²SCAN tests against measured cells, insulators' volumes were typically 2% too large with Pr or Nd and 1 to 2% too small with Dy to Tm, against 0.5% too large with Y, La or Lu.", "r²SCAN can choose the wrong magnetic order, or give one to a crystal that really has none."], "caution": "Some of these results are doubtful; see the notes after them.", "structure": {"cell": {"a": 9.484, "c": 6.123}, "sites": [["Er", "6c", 0.1559, 0.3766, 0], ["Ni", "2a", 0, 0, 0.3358], ["Ga", "2b", "1/3", "2/3", 0.4273], ["S", "2b", "1/3", "2/3", 0.7933], ["S", "6c", 0.087, 0.567, 0.2671], ["S", "6c", 0.1027, 0.2336, 0.5962]], "relaxed_in": "r²SCAN", "before_relaxation": {"source": "a calculated one from the Materials Project", "space_group": "P6_3", "cell": {"a": 9.479, "c": 6.163}, "sites": [["Er", "6c", 0.1567, 0.3753, 0], ["Ni", "2a", 0, 0, 0.3286], ["Ga", "2b", "1/3", "2/3", 0.4283], ["S", "2b", "1/3", "2/3", 0.7958], ["S", "6c", 0.0852, 0.5652, 0.2674], ["S", "6c", 0.1022, 0.2331, 0.5931]]}}, "values": {"formation_energy_eV_per_atom": -1.748, "energy_above_hull_meV_per_atom": 14, "band_gap_eV": 1.59, "gap_is_direct": false, "least_direct_gap_eV": 1.68, "density_g_per_cm3": 5.95, "volume_Å3_per_atom": 19.87, "magnetic_order_without_4f_moments": "antiferromagnetic", "kind_of_order_is_decided_in_this_method": true, "net_moment_without_4f_moments_μB_per_formula_unit": 0.0, "dimensions_of_bonding": 3, "is_polar": true, "nearest_neighbours_Å": {"Ga–S": 2.24, "Ni–S": 2.42, "Er–S": 2.72}, "neighbours": {"Er": "7 S at 2.72 to 2.98 Å [2 more S at 3.79 to 3.84 Å]", "Ni": "6 S (3 at 2.42 and 3 at 2.50 Å) [NiS₆ octahedron, angles 84 to 95°]", "Ga": "4 S (1 at 2.24 and 3 at 2.26 Å) [GaS₄ tetrahedron, angles 103 to 116°]", "S1": "1 Ga at 2.24 Å and 3 Er at 2.72 Å", "S2": "1 Ga at 2.26 Å and 3 Er (1 at 2.75, 1 at 2.80 and 1 at 2.98 Å)", "S3": "2 Ni at 2.42 and 2.50 Å and 3 Er (1 at 2.72, 1 at 2.74 and 1 at 2.83 Å)"}, "shortest_distances_of_other_pairs_Å": {"Ni–Ni": 3.06, "Er–Ni": 3.27, "Er–Ga": 3.55}, "lowest_mixture_of_other_formulas": [{"formula": "Er2S3", "space_group": "Ia-3", "share_of_atoms": 0.625, "formation_energy_eV_per_atom": -2.407, "structure_is_by_analogy": true}, {"formula": "NiGa2S4", "space_group": "P-3m1", "share_of_atoms": 0.292, "formation_energy_eV_per_atom": -0.744, "structure_is_from": "the Materials Project"}, {"formula": "NiS", "space_group": "P6_3/mmc", "share_of_atoms": 0.083, "formation_energy_eV_per_atom": -0.486}], "energy_above_that_mixture_meV_per_atom": 14}, "notes_on_the_results": {"notes": ["Through its 7 S, Er shares a face with 1 Ni, edges with 4 Er, 1 Ni and 1 Ga, and corners with 6 Er, 1 Ni and 2 Ga. Through its 6 S, Ni shares faces with 3 Er and 2 Ni, edges with 3 Er, and corners with 3 Er. Through its 4 S, Ga shares edges with 3 Er, and corners with 6 Er.", "The formation energy is relative to hcp Er (taken without spin, though weak 5d moments would lower that metal by about 20 meV per atom in r²SCAN with 4f frozen), ferromagnetic fcc Ni, α-Ga and orthorhombic S₈.", "The Er₂S₃ in the mixture lies 11 meV per atom below a measured form, which is in space group P2_1/m (COD 1526828).", "The relaxed crystal is itself among the listed phases, one from the Materials Project, and the Materials Project or the COD lists a sample in its space group.", "The band gap is indirect, from a point near k = (0.17, 0.04, 0.32) to L. At their nearest, the two edges' k-points lie 0.30 Å⁻¹ apart. The least direct gap lies at a point near k = (0.2, 0.07, 0.29). Here k is in the reciprocal axes of the conventional cell.", "Without a U, the gap in r²SCAN of a compound with moments on an open d shell can be several times too narrow."]}, "run_times": {"relaxation_and_ground_state": ["The learned potential PET-OMat, first guess at the structure, which DFT may not use (24 atoms): 9 s on 4 vCPUs (AMD EPYC).", "Our DFT code, r²SCAN single point, 3 runs (24 atoms, 36 k-points): from 22 s (light settings) to 46 s (spin-polarised) on 4 vCPUs (AMD EPYC), summing to 1.8 min.", "Our DFT code, r²SCAN single point, 8 runs (spin-polarised): from 15 s (24 atoms, 4×4×4 k-mesh, light settings) to 79 s (48 atoms, 32 k-points, light settings) on 16 vCPUs (AMD EPYC), summing to 5.3 min.", "Our DFT code, r²SCAN relaxation, 2 runs (24 atoms, 36 k-points, spin-polarised): 29 s (5 steps) and 39 s (7 steps) on 16 vCPUs (AMD EPYC).", "Our DFT code, r²SCAN single point with band energies, 3 runs (24 atoms, 96 k-points, spin-polarised): from 51 s (bands at 21 k-points) to 1.9 min (bands at 95 k-points) on 16 vCPUs (AMD EPYC), summing to 3.8 min.", "Together these used 2.9 vCPU-hours."]}}